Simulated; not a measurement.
{"formula": "Mg2SiO4", "space_group": "Cmc2_1", "property": "band gap under pressure", "method": {"name": "r²SCAN, from cells of slightly less and more volume with the shape and atoms relaxed, at 0 K", "program": "dft", "known_error": "In our tests of r²SCAN on nine mostly stiff crystals without moments, the gap's dE/d ln V was on average 1.0 eV from the measured one and its dE/dP 7 meV per GPa, though a soft crystal's error per GPa can be many times that."}, "notes": ["The remaining notes are on the crystal's structure and ground state.", "The gap in r²SCAN is typically 20 to 30% too narrow, by our tests."], "structure": {"cell": {"a": 2.765, "b": 9.376, "c": 9.366}, "sites": [["Mg", "4a", 0, 0.1091, 0], ["Mg", "4a", 0, 0.3613, 0.169], ["Si", "4a", 0, 0.373, 0.8143], ["O", "4a", 0, 0.0061, 0.253], ["O", "4a", 0, 0.2477, 0.361], ["O", "4a", 0, 0.2946, 0.642], ["O", "4a", 0, 0.4548, 0.9776]], "relaxed_in": "r²SCAN", "starting_structure": "a calculated one from the Materials Project"}, "values": {"gap_slope_with_pressure_meV_per_GPa": 55.6, "gap_slope_with_log_volume_eV": -10.5, "least_direct_gap_slope_with_log_volume_eV": -10.5, "hydrostatic_bulk_modulus_GPa": 189}, "measured": ["Measured on Mg2SiO4 (Pnma): bulk modulus 129 GPa.", "Measured on Mg2SiO4 (orthorhombic): bulk modulus 128 GPa (single crystal, adiabatic, ultrasonic).", "Measured on Mg2SiO4 (forsterite): bulk modulus 129 GPa (298 K, adiabatic, polycrystalline average)."], "ground_state": {"method": "r²SCAN", "program": "dft", "energy_above_hull_meV_per_atom": 208, "band_gap_eV": 5.75, "magnetic_order": "none"}, "notes_on_the_results": {"notes": ["With 2% less and more volume (steps of 0.02 in ln V), and the shape and atoms relaxed, the pressure changes by +4.00 and −3.57 GPa, which is a bulk modulus of 189 GPa. Each 1% of volume changes a by 0.32%, b by 0.39% and c by 0.29%.", "The r²SCAN gap changes by +215 meV when squeezed and by −205 meV when stretched, so dE/d ln V is −10.52 eV and dE/dP is 55.6 meV per GPa.", "The gap stays direct, so the least direct gap has nearly the same slope.", "The remaining notes are on the crystal's structure and ground state.", "The crystal lies 208 meV per atom above another structure of this formula, a measured one (COD 9014297) in space group Pnma."]}, "run_times": {"this_property": ["r²SCAN relaxation in a fixed cell, 6 runs (14 atoms, 324 k-points): from 11 s (1 step) to 21 s (5 steps) on 16 vCPUs (AMD EPYC), summing to 99 s.", "r²SCAN single point with band energies, 3 runs (14 atoms, 80 k-points): from 15 s (bands at 50 k-points) to 18 s (bands at 82 k-points) on 4 vCPUs (AMD EPYC), summing to 51 s.", "Together these used 30 vCPU-minutes."]}}